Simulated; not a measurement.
{"formula": "CeB2C", "space_group": "R-3m", "property": "surface energy and work function", "of": {"face": "(0 0 0 1)", "termination": "half a plane of Ce, with Ce at 0.23 Å and B6C3 at 1.88 Å beneath it as cut"}, "method": {"name": "r²SCAN on a slab", "program": "dft", "known_error": "In our r²SCAN tests on four faces of Fe and Ni, work functions were 0.25 to 1.0 eV too low, and Fe's mean surface energy matched measurement; other magnets' are untested."}, "notes": ["Its f electrons can settle in other orbitals than the crystal's, which isn't checked directly. In our tests that moved a metal's surface energy by about 0.1 J/m², and made an oxide's far too high.", "The surface stress is rough: in our test on one face of a metal, it went from 0.8 to 1.9 N/m with the mesh and the thickness.", "The moments are sizes, for each element's outermost atoms, however deep those lie. Each is within a sphere whose radius is about 0.4 of its atom's shortest bond, so a change in that bond at the face changes the value by that alone.", "The cut leaves half of one plane on each side, and a face that ends in a whole plane can have very different values.", "The cut breaks 47.5 Ce–B (2.79 to 3.07 Å), 18.5 Ce–Ce (3.53 to 3.85 Å) and 7.9 Ce–C (2.68 Å) bonds per nm², for the two new faces together.", "The slab is bare and stoichiometric. A learned potential (PET-OMat) chose its cut and starting positions, from which r²SCAN relaxed it. A reconstruction may have been missed, and no other thickness was tried.", "The remaining notes are on the crystal's structure and ground state.", "r²SCAN leaves the 4f electron of trivalent Ce at the Fermi level, which can make an insulator a metal. A partly filled 4f shell has several states in r²SCAN, and a calculation can end in one that is up to 0.1 eV per atom above the lowest.", "r²SCAN can give a metal moments that are too large, or that the real one lacks, and can choose the wrong order."], "caution": "Some of these results are doubtful; see the notes after them.", "structure": {"cell": {"a": 6.617, "c": 11.304}, "sites": [["Ce", "3a", 0, 0, 0], ["Ce", "6c", 0, 0, 0.3126], ["B", "18g", 0.2754, 0, 0.5], ["C", "9d", 0.5, 0, 0.5]], "relaxed_in": "r²SCAN", "starting_structure": "a measured one from the Crystallography Open Database", "slab": {"atoms": 96, "thickness_A": 15.1, "surface_cell": {"a": 6.62, "b": 11.46, "gamma": 90.0}}}, "values": {"surface_energy_J_per_m2": 1.68, "work_function_eV": 2.49, "tensile_surface_stress_averaged_over_directions_N_per_m": 1.0, "outer_atoms_move_out_from_slab_middle_A": {"Ce": -0.25}, "moment_within_spheres_of_topmost_atoms_μB": {"Ce": 0.98}, "their_moment_within_spheres_in_the_crystal_μB": {"Ce": 0.61}}, "ground_state": {"method": "r²SCAN", "program": "dft", "energy_above_hull_meV_per_atom": 0, "magnetic_order": "antiferromagnetic"}, "notes_on_the_results": {"notes": ["Those differ slightly, which adds to the error of any difference between the runs, and can by itself fail a check.", "The final run leaves forces of up to 0.25 eV/Å, so the slab isn't fully relaxed.", "The slab was started in the crystal's magnetic order, and no other was tried, but the spins of some Ce atoms near a face turned over.", "Another cut of this face gives 1.68 J/m², as the mean of its two sides.", "The remaining notes are on the crystal's structure and ground state.", "Learned potentials relaxed some other structures of this formula and put them higher, and DFT didn't calculate them, so one may still be lower."]}, "run_times": {"this_property": ["The learned potential PET-OMat, first guess at the structure, which DFT may not use (24 atoms): 11 s on 4 vCPUs (AMD EPYC).", "The learned potential PET-OMat, screening and relaxations of candidate slabs, 4 runs: from 79 s (at most 96 atoms, 1 face) to 3.7 min (at most 96 atoms, 6 faces) on 16 vCPUs, summing to 10 min.", "r²SCAN relaxation in a fixed cell, 2 runs (spin-polarised, cell with vacuum): 54 s (48 atoms, 36 k-points, 6 steps) and 20 min (72 atoms, 24 k-points, 8 steps) on one H100 GPU.", "r²SCAN relaxation in a fixed cell (96 atoms, 24 k-points, spin-polarised, cell with vacuum, 6 steps): 87 min on 16 vCPUs (AMD EPYC).", "r²SCAN single point, 3 runs (spin-polarised): from 5.2 min (24 atoms, 918 k-points) to 16 min (48 atoms, 81 k-points, cell with vacuum) on 16 vCPUs, summing to 34 min.", "r²SCAN single point, 4 runs (spin-polarised): from 27 s (24 atoms, 9×9×9 k-mesh) to 9.0 min (96 atoms, 45 k-points, cell with vacuum) on one H100 GPU, summing to 18 min.", "r²SCAN relaxation in a fixed cell, 2 runs (48 atoms, 30 k-points, spin-polarised, cell with vacuum): 97 s (5 steps) and 2.4 min (6 steps) on 16 vCPUs (AMD EPYC).", "r²SCAN single point, 2 runs (48 atoms, 63 k-points, spin-polarised, cell with vacuum): 2.6 to 3.4 min each on 16 vCPUs.", "r²SCAN relaxation in a fixed cell, with its SCF unconverged (72 atoms, 24 k-points, spin-polarised, cell with vacuum): 27 min on 16 vCPUs (AMD EPYC).", "Together these used 45 vCPU-hours and 39 min of an H100.", "These runs were for 5 cuts of its faces together."]}}